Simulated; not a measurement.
{"film": "porous organosilicate glass (SiCOH) with two methyl groups to three Si", "guest": "Al", "charge": "+1", "method": "Plane-wave PAW DFT in our DFT code, at Γ, in fixed periodic cells with one added atom of the guest. Many starts were proposed by a learned potential, and r²SCAN found every structure here, with a cutoff of 330 eV, coarse grids and a held total spin. Energies are single points at those structures, with a free spin and the program's search for lower electronic states, in r²SCAN, r²SCAN+rVV10 and PBEsol at 570 eV, and in HSE06 and DD-PBE0 at 510 eV. (The cutoffs are smooth, and the program's warnings quote their upper ends, 10% higher.) Another method may prefer another site, spin or path than r²SCAN's. DD-PBE0 is PBE0 with 1/ε∞ of exact exchange, here 0.54. A full shell with a wide gap was tested for a magnetic state only in r²SCAN. There is no spin–orbit coupling, and no thermal or zero-point term. A cell's highest filled and lowest empty Kohn–Sham levels are given where they lie at the guest, shifted for its images, which can put them outside the gap.", "cells": "The film is modelled by 5 periodic cells, with no surface, which were chosen from 12 for a low energy and a wide gap. Each was built from chosen groups, with no dangling bond, by Wooten, Winer and Weaire's bond switching on our own rough springs, at a chosen 1.12 g/cm³ and around a pore about 1 nm wide, so its chemistry is assumed, and a deposited film has more defects. The learned potential PET-MAD-S 1.6 then relaxed each, with or without a brief anneal, and kept whichever of 50 or more local disturbances lowered it, and r²SCAN+rVV10 relaxed it to zero stress. This record uses 3 of them.", "check_against_measurements": "This film and charge haven't been checked. In the method's main check, which it missed, singly charged ions' barriers in SiO₂ and As₂Se₃ were about a quarter too low. Six looser comparisons were from 56% too low to 31% too high, and four disputed or doubtful measurements were missed by factors of 2 to 9.", "known_errors": "Cells' barriers scatter by a median 21% of their mean. A missed chain leaves a barrier too high, and a missed site too low. Searched twice as hard from another seed, 11 barriers under 2.8 eV moved by a mean of 7% (37% at worst). Higher ones are usually too high: 11 moved by a mean of 12% (39% at worst), mostly downwards. The RPA, at r²SCAN's structures, differed from 113 full shells' barriers by a mean of 4%, and VASP's r²SCAN from 14 barriers by 1%. In cells four times as large, 9 barriers at charge +1 moved by a mean of 1.4%, and 3 other saddles weren't found again. Real films have rarer and deeper traps, and other defects, than a few small cells do.", "film_alone": {"atoms_in_a_cell": {"Si": 27, "C": 18, "O": 45, "H": 54}, "density_g_per_cm3": 1.29, "r²SCAN_permittivity_at_Γ_as_a_median_of_three_cells": {"static": 2.59, "optical": 1.85}, "gap_at_Γ_eV": {"r²SCAN": 6.39, "r²SCAN+rVV10": 6.26, "PBEsol": 5.65, "HSE06": 7.02, "DD-PBE0": 10.24}}, "definitions": "A cell's barrier is the highest top on the lowest chain of hops found that takes the guest from its lowest site to a site at least 10 Å away, and counts from the lowest site. The search, in r²SCAN, pulled the guest from the low sites in many directions, ran elastic bands between some of them, converged the saddles that mattered, and relaxed to both sides of each. The other methods were run only at the first site and r²SCAN's one or two highest tops, so they can miss their own highest. It's that atom's own barrier, with no field and no other defect. The charge is the whole cell's, and the barrier has no correction for its images. The film's strain energy is that of its atoms as they stand, with the guest taken away, over the untouched film. Its lasting change compares the last site with the first, each emptied and relaxed. Two of the film's atoms count as bonded up to 0.33 Å over their covalent radii's sum, unless both are Si, Ge, B or P and they share two or more N, O or C neighbours. A bond is listed as broken or made only if their distance also changes by over 0.5 Å, and a metal's contacts with metals, Si or Ge aren't listed.", "this_charge's_mean_energy_over_the_stablest_at_mid-gap_eV": {"r²SCAN": 0.0, "HSE06": 0.0}, "mean_barrier_eV": {"r²SCAN": 3.64, "r²SCAN+rVV10": 3.59, "PBEsol": 3.26, "HSE06": 3.77, "DD-PBE0": 4.15}, "methods_spread_percent_of_r²SCAN's": 24, "methods_agree_on_the_cells'_order": false, "rates": {"about": "log₁₀ of the rate a second of such a move, from each method's mean barrier, with an assumed prefactor of 10¹³ a second, no field, and the film and the charge unchanged. An error of 0.2 eV is 1.5 powers of ten at 400 °C.", "100 °C": {"r²SCAN": -36.2, "r²SCAN+rVV10": -35.5, "PBEsol": -31.0, "HSE06": -37.9, "DD-PBE0": -43.1, "r²SCAN's_slowest_and_fastest_cells": [-40.9, -33.6]}, "400 °C": {"r²SCAN": -14.3, "r²SCAN+rVV10": -13.9, "PBEsol": -11.4, "HSE06": -15.2, "DD-PBE0": -18.1, "r²SCAN's_slowest_and_fastest_cells": [-16.9, -12.8]}}, "by_cell": {"cell 1": {"search": "11 paths that a learned potential proposed, 224 pulls (4 of them drawing together atoms of the film that had lost a bond) and 8 bands met 152 sites and 23 converged saddles, in 13,091 force calls, of which the last 7,196 gained little or nothing.", "barrier_eV": {"r²SCAN": 3.48, "r²SCAN+rVV10": 3.45, "PBEsol": 3.16, "HSE06": 3.57, "DD-PBE0": 3.97, "RPA on r²SCAN's orbitals, at Γ only, with a screening cutoff of 400 eV": 3.62}, "r²SCAN": {"lowest_site": {"film's_bonds_changed": {"broken": {"C–H": 1}}, "neighbours_Å": "H 1.57, O 1.93, O 1.94, C 1.94", "guest's_Bader_charge_e": 2.42, "cell's_moment_μB": 0, "highest_filled_level": {"over_the_film's_valence_edge_eV": -0.85, "share_on_the_guest": 0.1}, "film's_strain_energy_eV": 6.07, "atoms_within_3.6_Å_of_the_guest_xyz": "H -0.61 0.00 -1.45; O -1.01 -1.22 1.11; O 1.16 -1.53 0.19; C 0.53 1.53 1.07; H -0.23 2.31 0.93; H 0.49 1.24 2.12; Si 0.25 -2.31 1.41; Si 2.18 2.28 0.76; Si -2.60 -1.29 1.74; Si 2.61 -2.17 -0.44; O 0.87 -1.97 2.83; O 3.31 1.10 0.83"}, "highest_top": {"distance_from_the_lowest_site_Å": 0.5, "film's_bonds_changed_since_then": "none", "neighbours_Å": "H 1.57, O 1.91, O 1.91", "guest's_Bader_charge_e": 1.75, "cell's_moment_μB": 0, "highest_filled_level": {"over_the_film's_valence_edge_eV": 1.76, "share_on_the_guest": 0.34}, "lowest_empty_level": {"over_the_film's_valence_edge_eV": 3.93, "share_on_the_guest": 0.32}, "film's_strain_energy_eV": 4.16, "atoms_within_3.6_Å_of_the_guest_xyz": "H 0.15 1.54 -0.24; O -0.86 -1.02 1.36; O 1.31 -1.31 0.45; C 0.72 1.73 1.39; H 0.77 0.99 2.20; Si 0.44 -2.05 1.72; H -0.12 2.40 1.59; Si -2.44 -1.06 2.03; Si 2.79 -1.90 -0.17"}, "hops": [{"top_eV": 3.48, "neighbours_at_the_top_Å": "H 1.57, O 1.91, O 1.91", "next_site_eV": 1.13, "neighbours_there_Å": "O 2.01, O 2.04", "guest_moves_Å": 0.8, "film's_largest_move_Å": 3.4}, {"top_eV": 2.13, "neighbours_at_the_top_Å": "O 1.97", "next_site_eV": 1.85, "neighbours_there_Å": "O 1.89", "guest_moves_Å": 5.9, "film's_largest_move_Å": 1.7}, {"top_eV": 2.88, "top_is": "the highest point of a pull or a band, as no saddle converged", "neighbours_at_the_top_Å": "none (the nearest is H at 2.15)", "next_site_eV": 1.72, "neighbours_there_Å": "O 2.01, O 2.14", "guest_moves_Å": 3.5, "film's_largest_move_Å": 1.5}, {"top_eV": 2.95, "top_is": "the highest point of a pull or a band, as no saddle converged", "neighbours_at_the_top_Å": "none (the nearest is H at 2.21)", "next_site_eV": 1.55, "neighbours_there_Å": "O 2.01, O 2.06", "guest_moves_Å": 7.2, "film's_largest_move_Å": 1.0}], "film's_bonds_changed_at_the_end": {"made": {"C–H": 1}}, "lasting_change_in_the_film_eV": 0.0}}, "cell 2": {"search": "10 paths that a learned potential proposed, 224 pulls (5 of them drawing together atoms of the film that had lost a bond) and 4 bands met 184 sites and 35 converged saddles, in 15,556 force calls, of which the last 8,019 gained little or nothing.", "barrier_eV": {"r²SCAN+rVV10": 3.96, "PBEsol": 3.56, "HSE06": 4.11, "DD-PBE0": 4.45}, "r²SCAN": {"lowest_site": {"film's_bonds_changed": {"broken": {"C–H": 1}}, "neighbours_Å": "H 1.57, O 1.90, O 1.93, C 1.94", "guest's_Bader_charge_e": 2.43, "cell's_moment_μB": 0, "highest_filled_level": {"over_the_film's_valence_edge_eV": -0.86, "share_on_the_guest": 0.1}, "film's_strain_energy_eV": 6.18, "atoms_within_3.6_Å_of_the_guest_xyz": "H 1.18 -0.85 -0.61; O -0.38 -0.93 1.62; O 0.90 1.53 0.75; C -1.57 0.42 -1.07; H -1.24 0.41 -2.12; H -1.95 1.42 -0.86; O 2.14 -0.27 2.07; Si 2.50 1.07 1.24; Si 0.96 -1.22 2.63; Si -2.95 -0.78 -0.84; O -2.67 -1.63 0.53; Si 0.06 3.03 0.93; Si -1.89 -1.70 1.92; O -1.42 2.58 1.36; H 3.21 0.13 -0.94"}, "highest_top": {"distance_from_the_lowest_site_Å": 2.1, "film's_bonds_changed_since_then": "none", "neighbours_Å": "H 1.55, O 1.90, O 1.93", "guest's_Bader_charge_e": 1.83, "cell's_moment_μB": 0.0, "guest's_Hirshfeld_moment_μB": 0.2, "highest_filled_level": {"over_the_film's_valence_edge_eV": 1.99, "share_on_the_guest": 0.38}, "lowest_empty_level": {"over_the_film's_valence_edge_eV": 4.05, "share_on_the_guest": 0.23}, "film's_strain_energy_eV": 4.64, "atoms_within_3.6_Å_of_the_guest_xyz": "H -1.25 -0.14 -0.90; O 1.61 0.90 -0.47; O 0.63 -1.82 0.15; O -0.44 2.37 -0.82; C -0.44 -0.53 -2.45; H 0.59 -0.90 -2.46; O 1.33 -0.81 2.38; Si 1.91 -1.79 1.26; Si 1.16 2.54 -0.81; Si -0.67 -2.94 0.10; H -0.54 0.41 -2.99; Si 3.21 0.26 -0.49; O 3.07 -1.09 0.39; O -1.50 -2.63 1.43; O -1.48 -2.75 -1.25; O -2.94 1.36 -1.08; Si -2.08 2.68 -0.70; H -2.26 0.14 2.64; Si -1.76 -1.75 -2.53"}, "hops": [{"top_eV": 2.3, "neighbours_at_the_top_Å": "H 1.56, C 1.89, H 2.02, H 2.03", "next_site_eV": 1.08, "neighbours_there_Å": "H 1.56, O 1.86, C 1.92", "guest_moves_Å": 3.5, "film's_largest_move_Å": 4.7}, {"top_eV": 2.43, "top_is": "the highest point of a pull or a band, as no saddle converged", "neighbours_at_the_top_Å": "H 1.58, C 1.92, H 2.01", "next_site_eV": 1.1, "neighbours_there_Å": "H 1.56, O 1.88, C 1.92", "guest_moves_Å": 0.1, "film's_largest_move_Å": 1.8, "lesser_sites_passed": 2}, {"top_eV": 3.35, "top_is": "the highest point of a pull or a band, as no saddle converged", "neighbours_at_the_top_Å": "H 1.56, C 2.02, H 2.08", "next_site_eV": 0.65, "neighbours_there_Å": "H 1.56, O 1.91, C 1.94, O 1.96", "guest_moves_Å": 3.6, "film's_largest_move_Å": 4.4, "lesser_sites_passed": 1}, {"top_eV": 2.15, "top_is": "the highest point of a pull or a band, as no saddle converged", "neighbours_at_the_top_Å": "H 1.56, O 1.91, C 1.95", "next_site_eV": 0.39, "neighbours_there_Å": "H 1.56, C 1.95, O 1.97, O 2.10, O 2.20", "guest_moves_Å": 0.9, "film's_largest_move_Å": 3.4, "lesser_sites_passed": 1}, {"top_eV": 2.53, "top_is": "the highest point of a pull or a band, as no saddle converged", "neighbours_at_the_top_Å": "H 1.62, O 1.95, C 1.95, O 2.03", "next_site_eV": 0.18, "neighbours_there_Å": "H 1.57, O 1.95, C 1.96, O 2.05, O 2.18", "guest_moves_Å": 0.5, "film's_largest_move_Å": 1.9}, {"neighbours_at_the_top_Å": "H 1.55, O 1.90, O 1.93", "next_site_eV": 1.32, "neighbours_there_Å": "O 2.08, O 2.16", "guest_moves_Å": 10.2, "film's_largest_move_Å": 2.8, "lesser_sites_passed": 6}], "film's_bonds_changed_at_the_end": {"made": {"C–H": 1}}, "lasting_change_in_the_film_eV": -0.1}}, "cell 3": {"search": "10 paths that a learned potential proposed, 204 pulls (34 of them drawing together atoms of the film that had lost a bond) and 15 bands met 158 sites and 32 converged saddles, in 12,778 force calls, of which the last 7,485 gained little or nothing.", "barrier_eV": {"r²SCAN": 3.45, "r²SCAN+rVV10": 3.37, "PBEsol": 3.04, "HSE06": 3.63, "DD-PBE0": 4.03}, "r²SCAN": {"lowest_site": {"film's_bonds_changed": {"broken": {"C–H": 1}}, "neighbours_Å": "H 1.57, O 1.92, O 1.93, C 1.93", "guest's_Bader_charge_e": 2.41, "cell's_moment_μB": 0, "highest_filled_level": {"over_the_film's_valence_edge_eV": -0.85, "share_on_the_guest": 0.1}, "film's_strain_energy_eV": 6.05, "atoms_within_3.6_Å_of_the_guest_xyz": "H -0.36 1.46 -0.45; O -0.10 -1.26 -1.45; O 1.85 -0.28 -0.47; C -0.65 -0.95 1.55; H 0.16 -1.58 1.93; H -0.93 -0.27 2.35; Si 1.54 -1.21 -1.85; Si -2.07 -2.08 1.20; Si -1.34 -2.41 -1.74; Si 3.27 0.12 0.40; O -1.85 -2.79 -0.27; O 2.94 -0.56 1.82; O 1.65 -0.30 -3.15"}, "highest_top": {"distance_from_the_lowest_site_Å": 3.9, "film's_bonds_changed_since_then": "none", "neighbours_Å": "H 1.58, O 1.90, O 1.92", "guest's_Bader_charge_e": 1.77, "cell's_moment_μB": 0.0, "guest's_Hirshfeld_moment_μB": 0.16, "highest_filled_level": {"over_the_film's_valence_edge_eV": 1.4, "share_on_the_guest": 0.24}, "lowest_empty_level": {"over_the_film's_valence_edge_eV": 3.45, "share_on_the_guest": 0.22}, "film's_strain_energy_eV": 4.23, "atoms_within_3.6_Å_of_the_guest_xyz": "H 1.36 0.66 -0.45; O -1.10 -0.53 -1.45; O 0.12 -1.66 0.96; C 1.54 -0.65 -1.55; Si 0.11 -1.55 -2.19; H 2.36 -1.24 -1.14; H 1.94 0.09 -2.24; H -2.36 -0.48 2.00; H -2.80 1.43 0.23; Si -0.40 -3.14 0.22; Si 0.53 -1.67 2.65; H 1.14 0.70 2.90; Si -2.81 -0.33 -1.51; O -0.14 -2.93 -1.36; H -0.58 0.46 3.28; C 0.41 0.01 3.35; H 3.27 0.81 0.69; C -3.18 1.31 -0.79"}, "hops": [{"top_eV": 1.51, "neighbours_at_the_top_Å": "H 1.56, O 1.87, C 1.92", "next_site_eV": 0.57, "neighbours_there_Å": "H 1.56, O 1.91, O 1.95, C 1.95", "guest_moves_Å": 3.7, "film's_largest_move_Å": 4.9}, {"top_eV": 3.45, "neighbours_at_the_top_Å": "H 1.58, O 1.90, O 1.92", "next_site_eV": 1.77, "neighbours_there_Å": "O 2.08, O 2.18", "guest_moves_Å": 0.8, "film's_largest_move_Å": 2.9}, {"top_eV": 1.94, "neighbours_at_the_top_Å": "O 1.91", "next_site_eV": 1.74, "neighbours_there_Å": "O 1.96, O 2.20", "guest_moves_Å": 1.1, "film's_largest_move_Å": 2.8}, {"top_eV": 2.57, "top_is": "the highest point of a pull or a band, as no saddle converged", "neighbours_at_the_top_Å": "O 2.22, O 2.25", "next_site_eV": 1.29, "neighbours_there_Å": "O 2.03, O 2.11", "guest_moves_Å": 6.5, "film's_largest_move_Å": 1.8, "lesser_sites_passed": 2}], "film's_bonds_changed_at_the_end": {"made": {"C–H": 1}}, "lasting_change_in_the_film_eV": 0.0}}}, "doubts": ["Some of these results are doubtful; see the notes after them."], "notes_on_the_results": {"doubts": ["At the highest top in cell 2, the state in DD-PBE0 has opposite spins on different atoms, but the structure was found without spin.", "At the highest top in cell 3, the state in DD-PBE0 has opposite spins on different atoms, but the structure was found without spin."]}, "run_times": ["further relaxations at one charge, in r²SCAN at the searches' cutoff, in our DFT code, 3 runs (145 atoms): 1,484 to 1,737 s each on 8 vCPUs (AMD EPYC).", "a stretch of the search for hops, in r²SCAN at the searches' cutoff, in our DFT code, 18 runs (145 atoms): 841 to 9,219 s each on 8 vCPUs (AMD EPYC, Intel Xeon).", "searches for saddles and their ends with a learned potential, and not DFT, 6 runs (145 atoms): 605 to 1,006 s each on one shared H100.", "saddles from proposed paths, in r²SCAN at the searches' cutoff, in our DFT code, 3 runs (145 atoms): 7,295 to 11,133 s each on 8 vCPUs (AMD EPYC, Intel Xeon).", "single points in r²SCAN, with the search for lower states, in our DFT code, 10 runs (144 to 145 atoms): 37 to 878 s each on 8 vCPUs (AMD EPYC, Intel Xeon).", "single points in r²SCAN, then r²SCAN+rVV10, then PBEsol, with the search for lower states, in our DFT code, 6 runs (145 atoms): 78 to 647 s each on 8 vCPUs (AMD EPYC, Intel Xeon).", "single points in HSE06, then DD-PBE0, with the search for lower states, in our DFT code, 4 runs (145 atoms): 16 to 60 s each on one H200.", "relaxations of the film with the guest taken out, in r²SCAN at the searches' cutoff, in our DFT code, 3 runs (144 atoms): 447 to 1,009 s each on 4 vCPUs (AMD EPYC, Intel Xeon).", "single point with r²SCAN, then the RPA, in our DFT code, 2 runs (145 atoms): 75 to 82 s each on one H200.", "single points in HSE06, then DD-PBE0, with the search for lower states, in our DFT code, 2 runs (145 atoms): 335 to 2,156 s each on 16 vCPUs (Intel Xeon).", "bands that could complete a lower chain, in r²SCAN at the searches' cutoff, in our DFT code (145 atoms): 55 s on one H100."]}